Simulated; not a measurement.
{"formula": "Rb3CePu2S6", "space_group": "C2/m", "property": "band gap", "method": {"name": "HSE06, without phonons or spin–orbit coupling", "program": "dft", "known_error": "We have no test on such magnets, and in our tests on four magnetic dioxides of actinides HSE06 missed the measured gap by 0.3 eV on average."}, "notes": ["The least direct gap is taken within one spin.", "Spin–orbit coupling, which is left out, splits a partly filled f shell, and may change this gap markedly.", "Coordinates of k are in the reciprocal axes of the conventional cell.", "The remaining notes are on the crystal's structure and ground state.", "r²SCAN leaves the 4f electron of trivalent Ce at the Fermi level, which can make an insulator a metal. A partly filled 4f shell has several states in r²SCAN, and a calculation can end in one that is up to 0.1 eV per atom above the lowest.", "A partly filled 5f shell has several states in r²SCAN, and a calculation can end in one that is up to 0.1 eV per atom above the lowest, with another gap and another ranking of the magnetic orders.", "r²SCAN puts the filled 5f levels of plutonium too high and the empty ones too low, so the real gap may be much wider than r²SCAN's.", "r²SCAN+rVV10 can choose the wrong magnetic order, or give one to a crystal that really has none."], "caution": "The crystal's structure or ground state is in some doubt; see the notes after the results.", "values": {"band_gap_eV": 2.45, "gap_type": "indirect", "valence_top_at": "Γ", "conduction_bottom_at": "zone-boundary point k = (0.5, 0.5, −0.5)", "least_direct_gap_eV": 2.61, "least_direct_gap_at": "zone-boundary point k = (0.5, 0.5, −0.5)", "band_gap_with_spin_orbit_eV": null}, "structure": {"cell": {"a": 7.228, "b": 12.624, "c": 7.953, "beta": 107.79}, "sites": [["Rb", "2a", 0, 0, 0], ["Rb", "4g", 0, 0.3342, 0], ["Ce", "2d", 0, 0.5, 0.5], ["Pu", "4h", 0, 0.1667, 0.5], ["S", "4i", 0.2267, 0, 0.6964], ["S", "8j", 0.2343, 0.3313, 0.6966]], "relaxed_in": "r²SCAN+rVV10", "starting_structure": "a calculated one from the Alexandria database"}, "ground_state": {"method": "r²SCAN+rVV10", "program": "dft", "energy_above_hull_meV_per_atom": 0, "band_gap_eV": 0.28, "band_gap_with_spin_orbit_eV": 0.35, "magnetic_order": "ferromagnetic", "kind_of_order_is_decided_in_this_method": false}, "notes_on_the_results": {"notes": ["Both edges belong to the majority spin.", "HSE06 was started in more than one way, since it can stay in whichever state of an open shell it begins with.", "The run that is given began from a filling of the orbitals that a search in PBEsol+U had found, with a U on the d or f orbitals in its semilocal first stage alone.", "It ends 0.7 meV per atom below the state that HSE06 reaches from r²SCAN+rVV10's moments alone, on the same structure.", "Its run allowed the orbitals less symmetry than the structure, which wasn't relaxed in that state.", "If they have broken that symmetry, a distortion would probably widen the gap, and an edge may lie at only some of the k-points that the structure makes equivalent.", "Another state of the electrons lies only 0.7 meV per atom above this one in HSE06, and has a gap of about 2.1 eV, so the result hangs on a very small difference in energy.", "HSE06 with spin–orbit coupling isn't set up here for magnets. The change that the coupling makes in r²SCAN+rVV10 would leave a gap of 2.53 eV, but what it does to this partly filled shell there needn't hold in HSE06.", "The remaining notes are on the crystal's structure and ground state.", "The ground state's moments on plutonium are the spins alone, without the orbital moments that spin–orbit coupling brings. The real moments on plutonium, and their order, may be quite different, or they may vanish.", "The magnetic order is undecided, since the states that were compared may fill their orbitals differently."]}, "run_times": {"this_property": ["HSE06 single point with band energies, 2 runs (12 atoms, 3×3×3 k-mesh, bands at 5 k-points, spin-polarised): 8.3 to 38 min each on 16 vCPUs.", "PBEsol+U single point, 2 runs (12 atoms, 8 k-points, spin-polarised): 22 s to 1.7 min each on 4 vCPUs (Intel Xeon).", "PBEsol+U search for the lowest filling of the orbitals (12 atoms, 8 k-points, spin-polarised, light settings): 5.5 min on 4 vCPUs (Intel Xeon).", "Together these used 13 vCPU-hours."]}}